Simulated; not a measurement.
{"formula": "FePt3Ga", "space_group": "C2/c", "property": "orbital make-up of the electronic states", "method": {"name": "r²SCAN, with Löwdin's projections of the states", "program": "our DFT code", "known_error": "In our tests on 61 crystals, our DFT code and VASP agreed within 0.05 eV on a centre and 1 point on a share nine times in ten, but another choice of orbitals often changes a share by 10 to 60% of itself, and typically moves a centre by 0.1 eV, or by 0.3 for an early metal's d and 0.7 for a metal's p."}, "notes": ["Our DFT code projects the states on free atoms' orbitals, made orthogonal by Löwdin's method, and our own script averages over energy, so counts and shares are approximate.", "A shell's centre is the mean energy of the middle 80% of its filled states, over all its element's atoms, and its marks are the means around their 10% and 90% points. Its count includes its share of the bonds, so a formally empty shell has one too.", "Energies are from the Fermi level, and states are counted down to −12 eV, or −17 for Ga 4s and Ga 4p. A shell may have gaps between its marks, so its centre is a mean and needn't be a level. Weight in a distant band can pull a mark far out, and the centre too.", "Densities of states are of both spins, and are converged to about 5%, except beside narrow peaks and in dips. Those at the Fermi level are averaged over about 0.1 eV, so beside a steep edge they take in its tail.", "The rest of the states lies in shells that aren't named, such as most elements' outer s, or in no orbital, as between the atoms. Most metals' empty p shells aren't projected on, so their neighbours' counts and shares take in part of that weight.", "These states are calculated without spin–orbit coupling, which would split Pt 5d.", "The remaining notes are on the crystal's structure and ground state.", "r²SCAN puts the magnetic metals Cr, Fe and Co too low in energy beside many of their compounds, so one that has been made can seem unstable, most of all where that element is among its competing phases.", "r²SCAN can give a metal moments that are too large, or that the real one lacks, and can choose the wrong order."], "structure": {"cell": {"a": 4.495, "b": 14.828, "c": 4.495, "beta": 102.98}, "sites": [["Fe", "4e", 0, 0.1465, 0.25], ["Pt", "4e", 0, 0.5615, 0.25], ["Pt", "4e", 0, 0.7508, 0.25], ["Pt", "4e", 0, 0.9414, 0.25], ["Ga", "4e", 0, 0.3518, 0.25]], "relaxed_in": "r²SCAN", "starting_structure": "a calculated one from the Alexandria database"}, "values": {"filled_shells": {"Fe 3d": {"electrons_per_atom": 6.4, "centre_eV": -3.95, "lower_mark_eV": -5.9, "upper_mark_eV": -1.2}, "Pt 5d": {"electrons_per_atom": 9.0, "centre_eV": -3.65, "lower_mark_eV": -6.1, "upper_mark_eV": -1.4}, "Ga 4s": {"electrons_per_atom": 1.2, "centre_eV": -7.85, "lower_mark_eV": -10.0, "upper_mark_eV": -2.1}, "Ga 4p": {"electrons_per_atom": 2.4, "centre_eV": -4.76, "lower_mark_eV": -7.6, "upper_mark_eV": -1.1}}, "states_at_the_fermi_level_per_eV_per_atom": 0.41, "mean_states_per_eV_per_atom_in_ranges_from_the_fermi_level": {"−1.5 to 0 eV": 0.64, "−0.3 to 0 eV": 0.43, "0 to 0.3 eV": 0.35, "0 to 1.5 eV": 0.68}, "shares_at_the_fermi_level_percent": {"Pt 5d": 45, "Fe 3d": 30, "Ga 4p": 10, "Ga 4s": 2, "the rest": 12}, "states_at_the_fermi_level_per_eV_per_atom_of_its_element": {"Fe 3d": 0.61, "Pt 5d": 0.31, "Ga 4s": 0.046, "Ga 4p": 0.21}}, "ground_state": {"method": "r²SCAN", "program": "our DFT code", "energy_above_hull_meV_per_atom": 38, "magnetic_order": "ferromagnetic"}, "notes_on_the_results": {"notes": ["Within 1.5 eV of the Fermi level the density of states, per eV and atom and averaged over about 0.1 eV, is highest (1.08) at the lower end of that range. Within 1.5 eV of the Fermi level it is lowest (0.34) at +0.25 eV."]}, "run_times": {"this_property": ["Our DFT code, r²SCAN single point with density of states (10 atoms, 648 k-points, 3,840-point k-mesh for the density of states, spin-polarised): 2.9 min on 16 vCPUs (AMD EPYC)."]}}